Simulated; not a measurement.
{"formula": "Ca3HgBr8", "space_group": "R-3m", "property": "spin–orbit splittings at the band edges", "method": {"name": "r²SCAN with spin–orbit coupling", "program": "dft", "known_error": "In our tests on 11 semiconductors with no atom heavier than tellurium, r²SCAN's split-off energies were typically 5% under the measured ones (in Carrier and Wei, arXiv:cond-mat/0403409), while its gaps are usually too narrow, and its spin splittings have had only one test against measurement (Sakano et al., arXiv:1205.3005)."}, "notes": ["The bands, and so the gap, were made self-consistent with spin–orbit coupling, with no atom moved.", "The crystal has an inversion, which with time reversal keeps every level twofold, so no band's spins are split.", "The remaining notes are on the crystal's structure and ground state.", "The gap of a halide in r²SCAN+rVV10 is typically 25 to 35% too narrow, by our tests."], "values": {"r²SCAN_gap_without_the_coupling_eV": 2.15, "r²SCAN_gap_with_the_coupling_eV": 2.12, "valence_top_at": "Γ", "conduction_bottom_at": "Γ", "valence_spin_splitting_meV": 0, "valence_spin_splitting_coefficient_α_eV_Å": 0, "conduction_spin_splitting_meV": 0, "conduction_spin_splitting_coefficient_α_eV_Å": 0}, "structure": {"cell": {"a": 8.34, "c": 18.828}, "sites": [["Ca", "9d", 0.5, 0, 0.5], ["Hg", "3b", 0, 0, 0.5], ["Br", "6c", 0, 0, 0.25], ["Br", "18h", 0.1637, 0.8363, 0.584]], "relaxed_in": "r²SCAN+rVV10", "starting_structure": "a calculated one from the Alexandria database"}, "ground_state": {"method": "r²SCAN+rVV10", "program": "dft", "energy_above_hull_meV_per_atom": 17, "magnetic_order": "none"}, "notes_on_the_results": {"notes": ["Without the coupling, neither edge is a threefold level that lies clear of the other bands, so no split-off energy is given.", "The remaining notes are on the crystal's structure and ground state.", "The crystal's relaxation began in space group C2/m with 12 atoms in the primitive cell, and ended within 0.03 Å of the higher symmetry of space group R-3m."]}, "run_times": {"this_property": ["r²SCAN single point, 2 runs (12 atoms): 10 s (24 k-points) and 23 s (105 k-points) on 4 vCPUs (Intel Xeon).", "r²SCAN single point with band energies (12 atoms, 24 k-points, bands at 76 k-points): 14 s on 16 vCPUs (Intel Xeon).", "r²SCAN single point with band energies (12 atoms, 24 k-points, bands at 35 k-points): 19 s on 4 vCPUs (Intel Xeon).", "r²SCAN+SOC single point with band energies (12 atoms, 24 k-points, with a search for the band edges over many further k-points): 7 s on 16 vCPUs (AMD EPYC).", "Together these used 9.1 vCPU-minutes."]}}